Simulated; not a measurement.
{"formula": "Mg2Mo3O8", "space_group": "P6_3mc", "property": "electronic permittivity and Born charges", "method": {"name": "HSE06 perturbation theory, with the ions held, on the structure from r²SCAN+U (U = 2.7 eV on Mo)", "program": "dft", "known_error": "In our tests of HSE06 on 19 crystals without moments, the electronic permittivity was typically 2% from the measured one, and at worst 35% too low."}, "notes": ["The indices and the reflectance, at normal incidence, hold well below the gap and above the vibrations, and the polarisability is by Clausius and Mossotti's relation. A single permittivity is a mean over directions, and the single index and the reflectance follow from the mean electronic permittivity. The principal indices are listed lowest first, and the birefringence is their spread.", "Tensors have x along a and y in the plane of a and b, and a Born tensor is that of the atom at its site's listed position, with a row for each direction of the field. An element's sites are numbered in the structure's order.", "The structure's stability wasn't tested in HSE06.", "The remaining notes are on the crystal's structure and ground state.", "In our tests on oxides, the gap in r²SCAN with a U missed measured ones by 0.5 eV on average, and was about as often too wide as too narrow.", "A U works against bonds between atoms of Mo or W, and favours moments in their place: in our tests with r²SCAN, it removed the pairs of MoO₂'s measured structure, and took the real La₂Mo₂O₇ from 9 to 67 meV per atom above the hull. This crystal has such bonds, so its energy above the hull is probably too high."], "structure": {"cell": {"a": 5.764, "c": 9.909}, "sites": [["Mg", "2b", "1/3", "2/3", 0], ["Mg", "2b", "1/3", "2/3", 0.4347], ["Mo", "6c", 0.1456, 0.8544, 0.6964], ["O", "2a", 0, 0, 0.0532], ["O", "2b", "1/3", "2/3", 0.8021], ["O", "6c", 0.1678, 0.8322, 0.3129], ["O", "6c", 0.4873, 0.5127, 0.5801]], "relaxed_in": "r²SCAN+U (U = 2.7 eV on Mo)", "starting_structure": "a measured one from the Crystallography Open Database"}, "values": {"electronic_permittivity": 5.19, "refractive_index": 2.28, "principal_refractive_indices": [1.867, 2.457, 2.457], "birefringence": 0.589, "reflectance_below_the_gap": 0.152, "electronic_polarisability_Å3_per_formula_unit": 19.8, "electronic_permittivity_tensor": [[6.03, 0, 0], [0, 6.03, 0], [0, 0, 3.49]], "born_charges_e": [{"site": "Mg1", "mean": 2.2, "tensor": [[2.0, 0, 0], [0, 2.0, 0], [0, 0, 2.59]]}, {"site": "Mg2", "mean": 2.59, "tensor": [[2.31, 0, 0], [0, 2.31, 0], [0, 0, 3.14]]}, {"site": "Mo", "mean": 3.37, "tensor": [[4.38, -0.66, -1.24], [-0.66, 3.61, 0.72], [-0.61, 0.35, 2.12]]}, {"site": "O1", "mean": -0.62, "tensor": [[-0.35, 0, 0], [0, -0.35, 0], [0, 0, -1.16]]}, {"site": "O2", "mean": -2.51, "tensor": [[-3.02, 0, 0], [0, -3.02, 0], [0, 0, -1.47]]}, {"site": "O3", "mean": -1.45, "tensor": [[-1.64, 0.3, -0.74], [0.3, -1.29, 0.43], [-0.51, 0.29, -1.43]]}, {"site": "O4", "mean": -2.47, "tensor": [[-2.21, -1.1, 0.06], [-1.1, -3.48, -0.03], [0.16, -0.09, -1.72]]}]}, "ground_state": {"method": "r²SCAN+U", "program": "dft", "energy_above_hull_meV_per_atom": 68, "magnetic_order": "none"}, "notes_on_the_results": {"notes": ["The field's k-mesh was a little too coarse. So the response is corrected by two thirds of the change that r²SCAN shows from that mesh to a converged one, since HSE06's electronic permittivity changed by about that share in our tests. Uncorrected, its mean is 5.16."]}, "run_times": {"this_property": ["HSE06 single point (26 atoms, 18 k-points): 53 s on 16 vCPUs (Intel Xeon).", "HSE06 DFPT permittivity and Born charges with their ground state (26 atoms, 18 k-points): 11 min on 16 vCPUs (Intel Xeon).", "r²SCAN DFPT permittivity and Born charges with their ground state, 2 runs (26 atoms): 70 s (18 k-points) and 4.0 min (75 k-points, 144-point k-mesh for the field's response in a reduced basis) on 16 vCPUs (Intel Xeon).", "Together these used 4.5 vCPU-hours."]}}